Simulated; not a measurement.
{"formula": "PbInMoF6", "space_group": "P-31c", "property": "magnetic ordering temperature, exchange couplings and magnons", "method": {"name": "r²SCAN+U (U = 2.7 eV on Mo) fit to collinear orders' energies, with a classical Monte Carlo", "program": "The DFT code and UppASD 6.0.2", "known_error": "On oxides and fluorides with a U it was mostly too low, and came within a quarter of the measured ordering temperature for 7 of 9 in our first test but only 1 of 11 in a second, where it gave 0.1 to 2 times the measured one, and it was far too high for a ferromagnetic iodide."}, "notes": ["These values belong to the calculated collinear order, which may well not be the real one, and another order would have others.", "The couplings are from the energies of collinear orders, with the relaxed crystal held. 10 runs were made, in cells of up to 36 atoms. The k-meshes have 16 to 48 points.", "The Curie–Weiss temperature is much rougher than an ordering temperature, and can have the wrong sign where couplings compete.", "A coupling's neighbours are the number of such pairs that an atom of its first site has, on average.", "With the same couplings, quantum spins S would have mean-field and Curie–Weiss temperatures (S + 1)/S times as large as these classical ones.", "With a U the couplings and magnons may still be too strong. Classical spins order too low, which can hide that in the temperature.", "The values leave out spin–orbit coupling.", "The remaining notes are on the crystal's structure and ground state.", "The gap in r²SCAN+U may be too narrow, but a U on Mo or W can also open a gap in a crystal that is really a metal.", "r²SCAN+U can choose the wrong magnetic order, or give one to a crystal that really has none."], "caution": "The crystal's structure or ground state is in some doubt; see the notes after the results.", "values": {"curie_temperature_K": 0.88, "mean_field_temperature_K": 1.1, "curie_weiss_temperature_K": 1.1, "model_keeps_the_order": true, "magnon_bandwidth_meV": 0.25, "spin_wave_stiffness_meV_Å2": 1.4, "exchange_stiffness_pJ_per_m": 0.01, "mean_spins_with_what_they_induce_μB": {"Mo": 3.0}, "chief_couplings": [{"pair": "Mo–Mo", "distance_Å": 6.03, "neighbours": 6, "J_meV": 0.01}, {"pair": "Mo–Mo", "distance_Å": 6.31, "neighbours": 6, "J_meV": 0.02}, {"pair": "Mo–Mo", "distance_Å": 8.73, "neighbours": 6, "J_meV": 0.01}]}, "structure": {"cell": {"a": 6.313, "c": 9.616}, "sites": [["Pb", "2c", "1/3", "2/3", 0.25], ["In", "2b", 0, 0, 0], ["Mo", "2d", "2/3", "1/3", 0.25], ["F", "12i", 0.0473, 0.3937, 0.637]], "relaxed_in": "r²SCAN+U (U = 2.7 eV on Mo)", "starting_structure": "a calculated one from the Alexandria database"}, "ground_state": {"method": "r²SCAN+U", "program": "dft", "energy_above_hull_meV_per_atom": 103, "magnetic_order": "ferromagnetic", "kind_of_order_is_decided_in_this_method": false}, "notes_on_the_results": {"notes": ["They are fitted to E = −Σ J e·e over pairs of unit vectors, so a positive J favours parallel spins. There are 3 couplings, out to 8.7 Å, which take in those of longer bonds. The fit misses the energies by 0.00 meV per spin, where those energies span 0.19 meV per spin.", "All of one atom's couplings add up to: Mo +0.27 meV.", "In the model this order is stable against every small turn, so no spiral, canting or other order lies lower.", "The magnons are from linear spin-wave theory without anisotropy. Their stiffness is the geometric mean of three principal values that run from 0.99 to 1.7 meV Å².", "The remaining notes are on the crystal's structure and ground state.", "The lowest calculated mixture of competing phases rests on the fitted energy of Mo, with which that metal's compounds are usually off by 0.1 eV for each of its atoms, and seldom by over 0.3. Alloys and other metal-rich compounds of Mo are left out in r²SCAN+U, and one of them might lower the mixture.", "The magnetic order is undecided, since the lowest states are too close to rank with confidence.", "The gap depends on the order: in r²SCAN+U and on the same k-points, another state, with opposed spins and no net moment, has a gap that is 0.18 eV wider."]}, "run_times": {"this_property": ["r²SCAN+U single point, 2 runs (18 atoms, 48 k-points, spin-polarised): 35 to 48 s each on 4 vCPUs (Intel Xeon).", "r²SCAN+U single point, 8 runs (36 atoms, spin-polarised): from 18 s to 32 s (both of those: 16 k-points) on 16 vCPUs (Intel Xeon), summing to 3.4 min.", "UppASD, classical Heisenberg Monte Carlo temperature scan with the model's ground state and spin waves (2 spins and 18 couplings per cell, supercells of some thousands of spins): 13 s on 16 vCPUs (Intel Xeon).", "Together these used 63 vCPU-minutes."]}}